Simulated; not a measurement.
{"formula": "Ga2Se3", "space_group": "Cc", "property": "dielectric response", "method": {"name": "r²SCAN perturbation theory, at 0 K", "program": "our DFT code", "known_error": "In our tests against measurements, in r²SCAN, electronic permittivities of main-group and closed-shell compounds were typically 4% too high (65 crystals), and static ones under 20 were 4% off (85, mostly measured at room temperature)."}, "notes": ["The indices and the reflectance, at normal incidence, hold well below the gap and above the vibrations, and the polarisability is by Clausius and Mossotti's relation. A single permittivity is a mean over directions, and the single index and the reflectance follow from the mean electronic permittivity. The principal indices are listed lowest first, and the birefringence is their spread.", "Tensors have x along a and y in the plane of a and b, and a Born tensor is that of the atom at its site's listed position, with a row for each direction of the field. An element's sites are numbered in the structure's order.", "The listed frequencies are harmonic, at Γ and transverse, with each degenerate set given once. Stability away from Γ wasn't calculated.", "The static permittivity is for a cell that keeps its shape, so it leaves out any part from a piezoelectric strain.", "The remaining notes are on the crystal's structure and ground state.", "The gap in r²SCAN is typically 20 to 30% too narrow, by our tests."], "caution": "The crystal's structure or ground state is in some doubt; see the notes after the results.", "structure": {"cell": {"a": 6.727, "b": 11.827, "c": 6.695, "beta": 108.64}, "sites": [["Ga", "4a", 0, 0.0852, 0], ["Ga", "4a", 0.0321, 0.2512, 0.5035], ["Se", "4a", 0.1341, 0.4146, 0.3634], ["Se", "4a", 0.145, 0.2566, 0.8899], ["Se", "4a", 0.1619, 0.0781, 0.3851]], "relaxed_in": "r²SCAN", "starting_structure": "a measured one from the Crystallography Open Database"}, "values": {"static_permittivity": 10.5, "electronic_permittivity": 6.94, "ionic_permittivity": 3.54, "refractive_index": 2.63, "principal_refractive_indices": [2.605, 2.611, 2.686], "birefringence": 0.081, "reflectance_below_the_gap": 0.202, "electronic_polarisability_Å3_per_formula_unit": 20.0, "static_permittivity_tensor": [[9.85, 0, -0.79], [0, 9.93, 0], [-0.79, 0, 11.7]], "electronic_permittivity_tensor": [[6.88, 0, -0.15], [0, 6.79, 0], [-0.15, 0, 7.15]], "born_charges_e": [{"site": "Ga1", "mean": 2.67, "tensor": [[2.75, 0.53, -0.22], [-0.76, 2.58, -0.06], [-0.34, -0.05, 2.67]]}, {"site": "Ga2", "mean": 2.64, "tensor": [[2.6, 0.58, 0.11], [-0.59, 2.62, -0.37], [0.22, 0.39, 2.71]]}, {"site": "Se1", "mean": -1.63, "tensor": [[-2.13, -0.47, -0.03], [-0.48, -1.57, 0.03], [-0.09, -0.08, -1.2]]}, {"site": "Se2", "mean": -1.82, "tensor": [[-2.16, -0.61, -0.25], [-0.46, -1.32, 0.43], [-0.28, 0.46, -1.97]]}, {"site": "Se3", "mean": -1.86, "tensor": [[-1.06, -0.15, 0.39], [-0.02, -2.31, 0.15], [0.48, -0.08, -2.22]]}], "infrared_active_frequencies_cm-1": [55, 57, 66, 80, 87, 94, 103, 104, 115, 118, 125, 149, 189, 193, 193, 211, 214, 215, 219, 221, 226, 229, 236, 269, 270, 280, 284], "permittivity_that_each_adds": [0.0, 0.24, 0.12, 0.36, 0.12, 0.0, 0.09, 0.07, 0.0, 0.01, 0.08, 0.07, 0.04, 0.02, 0.0, 0.44, 0.65, 0.07, 0.01, 0.12, 0.12, 0.35, 0.02, 0.16, 0.29, 0.0, 0.09], "other_optical_frequencies_cm-1": [], "highest_polar_longitudinal_frequency_cm-1": 298}, "measured": ["Measured on Ga2Se3 (phase not stated): electronic permittivity 8.9.", "Measured on Ga2Se3 (F-43m): refractive index 2.7 (Wemple-DiDomenico fit to the index from reflectance below the gap)."], "ground_state": {"method": "r²SCAN", "program": "our DFT code", "energy_above_hull_meV_per_atom": 0, "magnetic_order": "none"}, "notes_on_the_results": {"notes": ["Of the 3.54 that the ions add to the mean permittivity, 0.65 comes from the vibration at 214 cm⁻¹ (kinetic energy 53% Se and 47% Ga), 0.44 from that at 211 cm⁻¹ (57% Se and 43% Ga) and 0.36 from that at 80 cm⁻¹ (73% Se and 27% Ga). The lowest vibration that adds 0.1 or more is at 57 cm⁻¹ (70% Se and 30% Ga), and adds 0.24. The polar vibrations' mean frequency, weighted by what each adds and taken over inverse squares, is 120 cm⁻¹.", "The lowest optical vibration's kinetic energy is 62% Se and 38% Ga, and the highest one's 65% Ga and 35% Se.", "The remaining notes are on the crystal's structure and ground state.", "Only estimates put some other structures of this formula higher, so one may still be lower. They rest partly on a stored DFT result in VASP's r²SCAN, shifted by a fit to the scale of our DFT code's r²SCAN, and partly on a structure that a learned potential relaxed, and DFT didn't."]}, "run_times": {"this_property": ["Our DFT code, r²SCAN DFPT Γ-point phonons, permittivity and Born charges with their ground state (10 atoms, 4×4×4 k-mesh, 8×8×8 k-mesh for the field's response in a reduced basis): 15 min on 16 vCPUs (Intel Xeon)."]}}